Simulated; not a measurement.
{"formula": "CdGaSbS", "space_group": "R3m", "property": "a calculation that gave no result", "of": {"calculation": "a switching path"}, "method": {"name": "a switching path, for the crystal as relaxed in r²SCAN+rVV10", "program": "The DFT code for the ground state"}, "notes": ["The remaining notes are on the crystal's structure and ground state.", "Without spin–orbit coupling, a narrow gap in r²SCAN+rVV10 of a compound of Sb, Te, Hg or Tl can be too wide as well as too narrow.", "With spin–orbit coupling a gap in r²SCAN+rVV10 is usually too narrow, so it needn't be nearer the real one than the gap without."], "structure": {"cell": {"a": 4.239, "c": 20.65}, "sites": [["Cd", "3a", 0, 0, 0], ["Ga", "3a", 0, 0, 0.489], ["Sb", "3a", 0, 0, 0.8655], ["S", "3a", 0, 0, 0.3762]], "relaxed_in": "r²SCAN+rVV10", "starting_structure": "a calculated one, made by putting other elements into a structure from the Materials Project or the Crystallography Open Database and relaxing it with the learned potential PET-OMat"}, "ground_state": {"method": "r²SCAN+rVV10", "program": "dft", "energy_above_hull_meV_per_atom": 14, "magnetic_order": "none"}, "notes_on_the_results": {"notes": ["The polarisation would be the change from a reference, a non-polar structure halfway to the reversed crystal, and each one that DFT was given couldn't be relaxed, or changed too far as it relaxed. The search found only far references, which take a large shear, or a shift of over 1.2 Å for some atom or 0.56 Å as a root mean square. A real crystal may well not switch by so long a route."]}, "run_times": {"this_calculation": ["r²SCAN+rVV10 relaxation (4 atoms, 196 k-points, 15 steps): 36 s on 4 vCPUs (AMD EPYC).", "r²SCAN+rVV10 relaxation, 2 runs (4 atoms, 5 steps): 11 s (500 k-points) and 25 s (2,304 k-points) on 16 vCPUs (AMD EPYC).", "Together these used 12 vCPU-minutes."]}}